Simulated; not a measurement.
{"formula": "Cs2LiIn3F12", "space_group": "R-3m", "property": "band gap", "method": {"name": "HSE06, without phonons or spin–orbit coupling, but for the values that name the coupling", "program": "dft"}, "notes": ["Coordinates of k are in the reciprocal axes of the conventional cell."], "structure": {"cell": {"a": 7.776, "c": 18.257}, "sites": [["Cs", "6c", 0, 0, 0.3608], ["Li", "3a", 0, 0, 0], ["In", "9d", 0.5, 0, 0.5], ["F", "18h", 0.1268, 0.8732, 0.9392], ["F", "18h", 0.1306, 0.8694, 0.1959]], "relaxed_in": "r²SCAN", "starting_structure": "a calculated one from the Open Quantum Materials Database"}, "values": {"band_gap_eV": 6.55, "gap_type": "indirect", "valence_top_at": "zone-boundary point k = (0.5, 0, 0.5)", "conduction_bottom_at": "Γ", "least_direct_gap_eV": 6.59, "least_direct_gap_at": "Γ", "band_gap_with_spin_orbit_eV": 6.55}, "ground_state": {"method": "r²SCAN", "program": "dft", "energy_above_hull_meV_per_atom": 27, "band_gap_eV": 5.24, "magnetic_order": "none"}, "notes_on_the_results": {"notes": ["Spin–orbit coupling doesn't change the gap in r²SCAN on this structure, and so is taken not to change HSE06's."], "on_the_method": {"known_error": "In our tests on 19 halides to which it gave over 6 eV, HSE06 was 2 eV narrower than the measured gap on average."}}, "run_times": {"this_property": ["HSE06 single point with band energies (18 atoms, 16 k-points, bands at 3 k-points): 32 s on 16 vCPUs (Intel Xeon).", "r²SCAN+SOC single point with band energies (18 atoms, 3×3×3 k-mesh, with a search for the band edges over many further k-points): 11 s on 16 vCPUs (Intel Xeon).", "Together these used 11 vCPU-minutes.", "Of these, the runs added for a study of the band edges with spin–orbit coupling (methods run: r²SCAN+SOC) used 2.9 vCPU-minutes.", "A calculation may also rest on runs that weren't added for it."]}}